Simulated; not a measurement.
{"formula": "Hf2CoGe", "space_group": "Amm2", "property": "plasma frequency and Fermi velocity", "method": {"name": "r²SCAN", "program": "The DFT code and BoltzTraP2 26.3.1", "known_error": "In our tests on 28 metals, its plasma frequencies missed the measured ones by 13% in the median and were mostly too high, most of all in the magnets Fe and FeSn, at 1.7 and 2.6 times the measured."}, "notes": ["BoltzTraP2 interpolated the bands from 582 irreducible k-points. The sums over the Fermi surface are at 300 K, without spin–orbit coupling, averaged over magnetic domains. The plasma frequency is Drude's, unscreened. All electrons are taken to have one mean free path λ, which isn't calculated. Correlations that make electrons heavier are left out.", "These are the figures of the magnetic order that is given, and can change much with that order.", "The remaining notes are on the crystal's structure and ground state.", "r²SCAN puts the magnetic metals Cr, Fe and Co too low in energy beside many of their compounds, so one that has been made can seem unstable, most of all where that element is among its competing phases.", "r²SCAN can give a metal moments that are too large, or that the real one lacks, and can choose the wrong order."], "caution": "The crystal's structure or ground state is in some doubt; see the notes after the results.", "values": {"plasma_frequency_eV": 1.8, "rms_fermi_velocity_1e5_m_per_s": 2.03, "resistivity_times_mean_free_path_1e-16_ohm_m2": 33.7, "lowest_plasma_frequency_eV": 1.69, "highest_plasma_frequency_eV": 1.95, "resistivity_times_mean_free_path_along_best_axis_1e-16_ohm_m2": 30.6, "resistivity_times_mean_free_path_along_worst_axis_1e-16_ohm_m2": 36.7}, "structure": {"cell": {"a": 3.832, "b": 3.62, "c": 9.961}, "sites": [["Hf", "2a", 0, 0, 0], ["Hf", "2b", 0.5, 0, 0.2894], ["Co", "2a", 0, 0, 0.7353], ["Ge", "2b", 0.5, 0, 0.5719]], "relaxed_in": "r²SCAN", "starting_structure": "a calculated one from the Alexandria database"}, "ground_state": {"method": "r²SCAN", "program": "dft", "energy_above_hull_meV_per_atom": 46, "magnetic_order": "antiferromagnetic"}, "notes_on_the_results": {"notes": ["The plasma frequency is 1.95 eV along c, 1.74 along a and 1.69 along b, with a root mean square of 1.80. On their own k-mesh, these sums have 0.52 states per eV and atom at the Fermi level.", "The resistivity times λ is 30.6 × 10⁻¹⁶ Ω m² along c, 34.4 along a and 36.7 along b, with a harmonic mean of 33.7.", "The remaining notes are on the crystal's structure and ground state.", "A non-collinear magnetic order, of which none was calculated, is likely to be lower.", "In its magnetic order, a distortion shifts atoms by up to 0.02 Å, which is averaged out in the structure that is given."]}, "run_times": {"this_property": ["r²SCAN single point with band energies, 6 runs (16 atoms, 1,152 k-points, spin-polarised): from 3.5 min (bands at 88 k-points) to 15 min (bands at 291 k-points) on 16 vCPUs, summing to 53 min.", "BoltzTraP2, band interpolation and Boltzmann transport, 3 runs (16 atoms, 14 bands): from 4 s (88 irreducible k-points) to 7 s (582 irreducible k-points) on 4 vCPUs (AMD EPYC), summing to 16 s.", "Together these used 14 vCPU-hours."]}}